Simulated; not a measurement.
{"property": "the formation energy and dipole of a step, from a vicinal face", "crystal": "MoSi₂, in the C11b structure", "terrace": "(110)", "step": "the step along [1-10]", "vicinal_face": "(2 2 -1)", "PBEsol_sizes_ang": {"terraces' width": 15.64, "step's period": 4.51, "step's height": 2.26}, "series": ["The step along [1-10] on MoSi₂(110), by the terraces' width", "The step along [1-10] between (110) terraces, on the (2 2 -1) faces of C11b crystals, by the crystal"], "method": "Plane-wave PAW DFT in VASP 6.6.1, in r²SCAN+rVV10, PBEsol, RPBE and LDA, with the datasets Si and Mo_pv (made for PBE), a cutoff of 400 eV and 0.3 eV of first-order Methfessel–Paxton smearing, from which the energies are extrapolated to none. In rVV10, b is 11.95. PBEsol relaxed the atoms, keeping their symmetry, until no force passed 0.010 eV/Å, with rough real-space projectors and 11 k-points in the whole zone. Each method's energy is a single point on that structure, stretched to the method's own bulk lattice, on 64 k-points in PBEsol and as dense a mesh in the others. Each slab's energy includes a small correction for the truncation of its Ewald sum. The runs have no spin. There is no spin–orbit, zero-point or thermal term. No reconstruction was tried, though some real faces and edges have one.", "definitions": "A vicinal face is a regular staircase of terraces and steps, each one layer high. The step's energy is the face's energy less that of its terraces, for each period or length of step, so it includes the steps' interaction at this spacing. The terraces' part is read from a straight line through the energies of relaxed flat slabs of 4 to 12 layers, whose single points have 625 k-points, at as many Mo atoms for the area projected on the terrace. That fit, and the mean that gives the terrace's work function, weight the thicker slabs more. The edge can end at different rows of atoms, and 3 such endings are given, from the lowest in PBEsol up. No edge with partly filled rows or swapped atoms was tried. An edge with more or less Si has an energy that depends on the chemical potentials. It's given midway between the limits that the pure elements set at 0 K, and at each limit, though other compounds may narrow that range. The dipole is the fall in the work function from the flat terrace's, times the face's area for each period of step and the vacuum's permittivity, and is positive with its positive end outward. Each slab was cut from the bulk crystal with a centre of inversion, so that its two faces are alike, and no atom is held. Lengths are in Å, and atoms are listed from the outermost in. Neighbours are those within 3.13 Å as cut. An atom's move and the mean change in its distances to them are from the slab as cut. Its d centre is the mean energy of its filled d states, relative to the Fermi level.", "known_errors": "This method missed our check against 13 measured step energies, some of which are free energies at high temperature. r²SCAN+rVV10's median error was 17% (PBEsol 11%, LDA 14%, RPBE 41%), within our mark of 20%, but only 61% of clearly different pairs came in the right order, where we asked for 80%. Its eight values on Cu, Ag, Pt and Pb were all within 20%, and two on TiN(100) within 31%. On Nb(110) it was five times the measured value, whose surface probably held oxygen. Its dipoles were 28% under the measured one on Cu(111), and 76% under on Pt(111). In PBEsol tests, steps' energies on Cu(111), Cu(100), Ru(0001), Mo(110) and Ir(111) stayed within ±1.5% in slabs 16 to 24 Å thick. Al's were up to 17% higher at 18 Å than at 24 Å with a denser k-mesh and wider smearing, and their dipoles were up to 3.5 times as large, or of the other sign. From 24 to 36 Å, four of Al's then stayed within ±3%, though their dipoles still moved by 10 to 28%. One on Ir(110) varied by ±9% from 18 to 30 Å, one on Pb(100) by ±10% from 18 to 24 Å, and one on Pb(111) by ±13% from 18 to 36 Å. On wide terraces of Cu and Ag, a k-mesh 1.7 times as dense each way moved them by 1 to 3%. Relaxing in each method moved those on Cu, Ru, Mo and TiN(100) by at most 0.5%. None of 13 steps found a lower structure when shaken in a cell twice as long.", "endings": [{"ending": "the first, in which the atom with fewest neighbours is Si, with 5, and each period has 1 more Si atom than the crystal and its terraces would have", "step_energy_meV_per_period": {"r²SCAN+rVV10": 287, "PBEsol": 169, "RPBE": 185, "LDA": 164}, "step_energy_meV_per_ang": {"r²SCAN+rVV10": 63.5, "PBEsol": 37.4, "RPBE": 40.5, "LDA": 36.5}, "agreement": "The methods agree on its sign, and their range is 61% of their mean.", "step_energy_at_the_Mo-rich_limit_meV_per_period": {"r²SCAN+rVV10": 654, "PBEsol": 621, "RPBE": 534, "LDA": 600}, "step_energy_at_the_Si-rich_limit_meV_per_period": {"r²SCAN+rVV10": -80, "PBEsol": -284, "RPBE": -164, "LDA": -272}, "changes_in_PBEsol's_energy_per_period_in_numerical_checks": {"a slab about 13 Å thick in place of 18": "+14 meV (8%)", "a k-mesh about 1.25 times as coarse each way": "+0 meV (0%)", "the two flat slabs of the nearest thicknesses in place of the line through all": "-10 meV (6%)"}, "trial_with_spin": "In r²SCAN+rVV10, on the relaxation's k-mesh and begun with 1 μB on each transition-metal atom, the thinner slab kept no moment over 0.05 μB.", "vicinal_face's_surface_energy_J_per_m2": {"r²SCAN+rVV10": 2.611, "PBEsol": 2.456, "RPBE": 2.039, "LDA": 2.516}, "vicinal_face's_work_function_eV": {"r²SCAN+rVV10": 4.27, "PBEsol": 4.3, "RPBE": 4.12, "LDA": 4.47}, "step_dipole_debye_per_period": {"r²SCAN+rVV10": -0.173, "PBEsol": -0.11, "RPBE": -0.183, "LDA": -0.078}, "change_in_PBEsol's_dipole_on_the_thinner_slab": "+0.003 debye (3%)", "in_PBEsol": {"missing_neighbours_per_period_beyond_the_terraces'": 4.0, "fall_in_the_step's_energy_by_relaxation_meV_per_period": 102, "slab": {"face": "(2 2 -1)", "atoms": {"Si": 64, "Mo": 31}, "thickness_in_the_terrace's_layers": 7.8, "cell_ang": [[4.513, 0.0, 0.0], [2.256, 15.806, 0.0], [0.0, 0.0, 29.5]], "upper_face's_atoms_that_lack_neighbours": ["Si at 4.51 13.21 23.29; 5 neighbours; moved by +0.00 -0.02 -0.20; bonds -2.0%", "Si at 2.26 11.85 23.26; 7 neighbours; moved by +0.00 -0.09 -0.05; bonds -1.5%", "Mo at 4.51 10.66 23.01; 8 neighbours; moved by +0.00 +0.02 -0.11; bonds -1.4%; d centre -2.49 eV", "Si at 2.26 9.38 22.92; 8 neighbours; moved by +0.00 +0.03 -0.02; bonds -0.4%", "Si at 4.51 8.04 22.72; 8 neighbours; moved by +0.00 -0.03 -0.03; bonds -0.1%", "Mo at 2.26 6.79 22.48; 8 neighbours; moved by +0.00 +0.02 -0.09; bonds -0.9%; d centre -2.35 eV", "Si at 4.51 5.51 22.38; 8 neighbours; moved by +0.00 +0.02 +0.00; bonds +0.0%", "Si at 2.26 4.16 22.19; 8 neighbours; moved by +0.00 -0.03 +0.00; bonds +0.0%", "Mo at 4.51 2.92 21.92; 8 neighbours; moved by +0.00 +0.02 -0.09; bonds -1.2%; d centre -2.36 eV", "Si at 2.26 1.64 21.82; 8 neighbours; moved by +0.00 +0.03 +0.00; bonds +0.1%", "Si at 4.51 0.32 21.65; 8 neighbours; moved by +0.00 +0.00 +0.02; bonds +0.0%", "Si at 2.26 13.60 21.45; 9 neighbours; moved by +0.00 +0.05 +0.19; bonds +1.3%", "Mo at 4.51 14.82 21.41; 9 neighbours; moved by +0.00 -0.02 -0.04; bonds -0.9%; d centre -2.58 eV"]}}}, {"ending": "the second, in which the atom with fewest neighbours is Si, with 5, and each period has no excess of either element", "step_energy_meV_per_period": {"r²SCAN+rVV10": 720, "PBEsol": 773, "RPBE": 568, "LDA": 787}, "step_energy_meV_per_ang": {"r²SCAN+rVV10": 159.2, "PBEsol": 171.2, "RPBE": 124.3, "LDA": 175.0}, "agreement": "The methods agree on its sign, and their range is 31% of their mean.", "changes_in_PBEsol's_energy_per_period_in_numerical_checks": {"a slab about 13 Å thick in place of 18": "+10 meV (1%)", "a k-mesh about 1.25 times as coarse each way": "+0 meV (0%)", "the two flat slabs of the nearest thicknesses in place of the line through all": "-11 meV (1%)"}, "trial_with_spin": "In r²SCAN+rVV10, on the relaxation's k-mesh and begun with 1 μB on each transition-metal atom, the thinner slab kept no moment over 0.05 μB.", "vicinal_face's_surface_energy_J_per_m2": {"r²SCAN+rVV10": 2.708, "PBEsol": 2.591, "RPBE": 2.123, "LDA": 2.657}, "vicinal_face's_work_function_eV": {"r²SCAN+rVV10": 4.33, "PBEsol": 4.36, "RPBE": 4.16, "LDA": 4.54}, "step_dipole_debye_per_period": {"r²SCAN+rVV10": -0.282, "PBEsol": -0.223, "RPBE": -0.259, "LDA": -0.214}, "change_in_PBEsol's_dipole_on_the_thinner_slab": "-0.020 debye (9%)", "in_PBEsol": {"missing_neighbours_per_period_beyond_the_terraces'": 4.0, "fall_in_the_step's_energy_by_relaxation_meV_per_period": 166, "slab": {"face": "(2 2 -1)", "atoms": {"Si": 64, "Mo": 32}, "thickness_in_the_terrace's_layers": 8.0, "cell_ang": [[4.513, 0.0, 0.0], [2.256, 15.806, 0.0], [0.0, 0.0, 29.7]], "upper_face's_atoms_that_lack_neighbours": ["Si at 3.38 13.61 23.77; 5 neighbours; moved by +0.00 -0.26 +0.08; bonds -1.2%", "Mo at 5.64 12.60 23.40; 7 neighbours; moved by +0.00 +0.01 -0.10; bonds -2.4%; d centre -2.31 eV", "Si at 3.38 11.28 23.28; 8 neighbours; moved by +0.00 -0.02 -0.04; bonds -1.4%", "Si at 5.64 10.02 23.07; 8 neighbours; moved by +0.00 +0.01 -0.06; bonds -0.5%", "Mo at 3.38 8.73 22.85; 8 neighbours; moved by +0.00 +0.02 -0.10; bonds -1.0%; d centre -2.39 eV", "Si at 1.13 7.46 22.73; 8 neighbours; moved by +0.00 +0.04 -0.03; bonds -0.1%", "Si at 3.38 6.12 22.54; 8 neighbours; moved by +0.00 -0.01 -0.03; bonds -0.1%", "Mo at 1.13 4.87 22.30; 8 neighbours; moved by +0.00 +0.03 -0.08; bonds -0.9%; d centre -2.35 eV", "Si at 3.38 3.58 22.19; 8 neighbours; moved by +0.00 +0.03 -0.01; bonds +0.0%", "Si at 1.13 2.24 22.00; 8 neighbours; moved by +0.00 -0.02 -0.01; bonds -0.1%", "Mo at 3.38 0.99 21.73; 8 neighbours; moved by +0.00 +0.02 -0.10; bonds -1.4%; d centre -2.38 eV", "Si at 3.38 15.53 21.68; 9 neighbours; moved by +0.00 +0.04 +0.04; bonds +1.0%", "Si at 5.64 14.24 21.59; 9 neighbours; moved by +0.00 +0.05 +0.14; bonds +0.5%"]}}}, {"ending": "the third, in which the atom with fewest neighbours is Mo, with 5, and each period has 1 fewer Si atom than the crystal and its terraces would have", "step_energy_meV_per_period": {"r²SCAN+rVV10": 1408, "PBEsol": 1528, "RPBE": 1179, "LDA": 1570}, "step_energy_meV_per_ang": {"r²SCAN+rVV10": 311.2, "PBEsol": 338.6, "RPBE": 258.2, "LDA": 349.1}, "agreement": "The methods agree on its sign, and their range is 28% of their mean.", "step_energy_at_the_Mo-rich_limit_meV_per_period": {"r²SCAN+rVV10": 1041, "PBEsol": 1076, "RPBE": 830, "LDA": 1134}, "step_energy_at_the_Si-rich_limit_meV_per_period": {"r²SCAN+rVV10": 1775, "PBEsol": 1980, "RPBE": 1528, "LDA": 2006}, "changes_in_PBEsol's_energy_per_period_in_numerical_checks": {"a slab about 13 Å thick in place of 18": "+8 meV (1%)", "a k-mesh about 1.25 times as coarse each way": "+0 meV (0%)", "the two flat slabs of the nearest thicknesses in place of the line through all": "-9 meV (1%)"}, "trial_with_spin": "In r²SCAN+rVV10, on the relaxation's k-mesh and begun with 1 μB on each transition-metal atom, the thinner slab kept up to 0.59 μB on an atom, and changed in energy by -30 meV for each period of step, with its terrace and all that lies beneath.", "vicinal_face's_surface_energy_J_per_m2": {"r²SCAN+rVV10": 2.862, "PBEsol": 2.761, "RPBE": 2.258, "LDA": 2.834}, "vicinal_face's_work_function_eV": {"r²SCAN+rVV10": 3.89, "PBEsol": 3.95, "RPBE": 3.73, "LDA": 4.16}, "step_dipole_debye_per_period": {"r²SCAN+rVV10": 0.556, "PBEsol": 0.556, "RPBE": 0.571, "LDA": 0.51}, "change_in_PBEsol's_dipole_on_the_thinner_slab": "-0.022 debye (4%)", "in_PBEsol": {"missing_neighbours_per_period_beyond_the_terraces'": 4.0, "fall_in_the_step's_energy_by_relaxation_meV_per_period": 169, "slab": {"face": "(2 2 -1)", "atoms": {"Mo": 33, "Si": 64}, "thickness_in_the_terrace's_layers": 8.3, "cell_ang": [[4.513, 0.0, 0.0], [2.256, 15.806, 0.0], [0.0, 0.0, 29.9]], "upper_face's_atoms_that_lack_neighbours": ["Mo at 2.26 14.43 23.77; 5 neighbours; moved by +0.00 -0.08 -0.12; bonds -3.9%; d centre -1.92 eV", "Si at 4.51 13.28 23.62; 7 neighbours; moved by +0.00 +0.06 -0.08; bonds -1.1%", "Si at 2.26 11.95 23.43; 8 neighbours; moved by +0.00 +0.02 -0.09; bonds -0.9%", "Mo at 4.51 10.68 23.23; 8 neighbours; moved by +0.00 +0.03 -0.09; bonds -0.8%; d centre -2.32 eV", "Si at 2.26 9.40 23.13; 8 neighbours; moved by +0.00 +0.04 -0.01; bonds +0.2%", "Si at 4.51 8.05 22.93; 8 neighbours; moved by +0.00 -0.01 -0.02; bonds +0.2%", "Mo at 2.26 6.79 22.68; 8 neighbours; moved by +0.00 +0.01 -0.09; bonds -0.8%; d centre -2.33 eV", "Si at 4.51 5.51 22.55; 8 neighbours; moved by +0.00 +0.02 -0.03; bonds +0.0%", "Si at 2.26 4.16 22.38; 8 neighbours; moved by +0.00 -0.04 -0.01; bonds -0.1%", "Mo at 4.51 2.92 22.12; 8 neighbours; moved by +0.00 +0.01 -0.09; bonds -1.2%; d centre -2.34 eV", "Si at 2.26 1.66 22.02; 8 neighbours; moved by +0.00 +0.04 +0.00; bonds +0.0%", "Si at 4.51 0.31 21.96; 9 neighbours; moved by +0.00 -0.02 +0.12; bonds +0.5%", "Mo at 4.51 14.81 21.60; 9 neighbours; moved by +0.00 -0.03 -0.05; bonds -0.6%; d centre -2.54 eV"]}}}], "terrace's_surface_energy_J_per_m2": {"r²SCAN+rVV10": 2.573, "PBEsol": 2.443, "RPBE": 2.019, "LDA": 2.504}, "terrace's_work_function_eV": {"r²SCAN+rVV10": 4.18, "PBEsol": 4.24, "RPBE": 4.02, "LDA": 4.43}, "crystal's_formation_energy_eV_per_formula_unit": {"r²SCAN+rVV10": -1.47, "PBEsol": -1.81, "RPBE": -1.4, "LDA": -1.74}, "bulk_lattices_ang": {"r²SCAN+rVV10": {"a": 3.199, "c": 7.813}, "PBEsol": {"a": 3.191, "c": 7.822}, "RPBE": {"a": 3.229, "c": 7.898}, "LDA": {"a": 3.18, "c": 7.794}}, "doubts": ["Some of these results are doubtful; see the notes after them."], "notes_on_the_results": {"doubts": ["Of the third ending: In r²SCAN+rVV10, spin lowers the thinner slab by 30 meV for each period of step, so that method's values, which are without spin, aren't of its lowest state. The other methods weren't tried with spin."]}, "run_times": ["r²SCAN+rVV10 fit of a bulk lattice, in VASP, 3 runs (1 to 3 atoms): 108 to 1,175 s each on 16 vCPUs (AMD EPYC, Intel Xeon).", "PBEsol fit of a bulk lattice, in VASP, 3 runs (1 to 3 atoms): 34 to 464 s each on 16 vCPUs (AMD EPYC).", "RPBE fit of a bulk lattice, in VASP, 3 runs (1 to 3 atoms): 27 to 415 s each on 16 vCPUs (AMD EPYC, Intel Xeon).", "LDA fit of a bulk lattice, in VASP, 3 runs (1 to 3 atoms): 26 to 745 s each on 16 vCPUs (AMD EPYC, Intel Xeon).", "PBEsol relaxation of a slab, in VASP, 8 runs (33 to 97 atoms): 722 to 4,768 s each on 32 vCPUs (AMD EPYC, Intel Xeon).", "r²SCAN+rVV10 single point of a slab, in VASP, 10 runs (33 to 97 atoms): 463 to 8,901 s each on 32 vCPUs (AMD EPYC, Intel Xeon).", "PBEsol relaxation of a slab, in VASP, 7 runs (12 to 30 atoms): 307 to 1,913 s each on 16 vCPUs (AMD EPYC, Intel Xeon).", "r²SCAN+rVV10 single point of a slab, in VASP, 7 runs (12 to 30 atoms): 735 to 4,265 s each on 16 vCPUs (AMD EPYC, Intel Xeon).", "PBEsol single point of a slab, in VASP, 11 runs (33 to 97 atoms): 1,197 to 4,175 s each on 32 vCPUs (AMD EPYC, Intel Xeon).", "PBEsol single point of a slab, in VASP, 7 runs (12 to 30 atoms): 276 to 1,912 s each on 16 vCPUs (AMD EPYC).", "RPBE single point of a slab, in VASP, 5 runs (33 to 97 atoms): 875 to 3,833 s each on 32 vCPUs (AMD EPYC, Intel Xeon).", "RPBE single point of a slab, in VASP, 7 runs (12 to 30 atoms): 281 to 1,930 s each on 16 vCPUs (AMD EPYC).", "LDA single point of a slab, in VASP, 5 runs (33 to 97 atoms): 1,580 to 3,458 s each on 32 vCPUs (AMD EPYC, Intel Xeon).", "LDA single point of a slab, in VASP, 7 runs (12 to 30 atoms): 268 to 1,947 s each on 16 vCPUs (AMD EPYC)."]}